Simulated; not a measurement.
{"formula": "Mg2P2O7", "space_group": "C2/m", "property": "point defect", "of": {"defect": "S on O's site", "site": ["O", "8j", 0.2264, 0.1524, 0.2203]}, "method": {"name": "HSE06 supercell at one k-point, with the atoms held where r²SCAN left them after a search in PBEsol, and corrected for its size", "program": "VASP 6.6.1, with our DFT code for the band gap and the permittivities, and pydefect 0.10.1 for the correction", "known_error": "This sort of defect wasn't checked systematically, but donors' levels deeper than 0.1 eV were 0.3 eV from measured ones on average, and anion vacancies' 0.5 eV."}, "notes": ["An electron that might trap itself beside it wasn't sought. Only the nearest neighbours are listed, so longer bonds may be left out.", "The remaining notes are on the crystal's structure and ground state.", "The gap in r²SCAN is typically 20 to 30% too narrow, by our tests."], "caution": "Some of these results are doubtful; see the notes after them.", "values": {"host_band_gap_eV": 7.5, "stable_charges": null, "transition_levels": [{"charges": "+2/+1", "above_valence_band_eV": 1.63, "below_conduction_band_eV": 5.87}, {"charges": "+1/0", "above_valence_band_eV": 1.63, "below_conduction_band_eV": 5.86}, {"charges": "0/-2", "above_valence_band_eV": null, "below_conduction_band_eV": null}]}, "structure": {"cell": {"a": 6.462, "b": 8.288, "c": 4.507, "beta": 103.66}, "sites": [["Mg", "4g", 0, 0.3121, 0], ["P", "4i", 0.2198, 0, 0.4065], ["O", "2c", 0, 0, 0.5], ["O", "4i", 0.3811, 0, 0.7131], ["O", "8j", 0.2264, 0.1524, 0.2203]], "relaxed_in": "r²SCAN", "starting_structure": "a calculated one from the Materials Project"}, "ground_state": {"method": "r²SCAN", "program": "our DFT code", "energy_above_hull_meV_per_atom": 0, "magnetic_order": "none"}, "notes_on_the_results": {"notes": ["Charges from +2 to −2 were calculated, in a supercell of 88 atoms whose images lie 9.8 Å apart. There, at one mean-value k-point, away from Γ, VASP relaxed 19 defect structures with PBEsol, and then, with r²SCAN, the best at each charge that the defect held. A relaxation stops, often at its first step in the second functional, once it is predicted to gain under 4 meV more in the first or 8 meV in the second, and that gain is counted. One that runs out of steps may have up to 50 meV left. The size correction (after Kumagai and Oba) uses a static permittivity of 6.1 to 11.6 by axis. Of three sites it is on the one that is lowest at a charge of 0, by 0.99 and 1.25 eV in PBEsol. Its other charges were started only there, and on another site its levels may differ.", "VASP then ran HSE06 on five of the defect's structures and on the perfect cell, with the atoms held. Those are the states that were stable in r²SCAN or might become so, and the hybrid hasn't tested any other charge. The valence-band top is the perfect cell's highest level, moved by r²SCAN's step from its k-point to the true top, and the gap of 7.5 eV is HSE06's by our DFT code.", "The study in r²SCAN has these doubts. At a charge of −2, but for the move of the conduction-band bottom to HSE06's, electrons are bound hardly more deeply than in the perfect crystal, if at all, and may lie on the host. So that charge isn't counted. Whether a charge more negative than 0 is stable isn't known, since that turns on an energy that this method can't give. The hybrid ran only on its structures, so a level beside a charge of −2 isn't settled here either.", "As the Fermi level rises through the gap, the defect's charge seems to go from +2 to +1, then 0, then −2. (+2/+1) lies 1.63 eV above the valence-band top and 5.87 eV below the conduction-band bottom. (+1/0) lies 1.63 eV above the valence-band top and 5.86 eV below the conduction-band bottom. (0/−2) isn't settled, and came out 5.90 eV above the valence-band top and 1.59 eV below the conduction-band bottom. It takes more than one electron at once (negative U), and there the charge −1 lies 0.79 eV higher.", "Counting from the valence-band top, the study from r²SCAN's energies, in the same gap, has (+2/+1) at 1.40 eV; (+1/0) at 1.74 eV; (0/−2) at 5.85 eV. Not all of that study's levels are settled.", "At a charge of 0, it has 1 P at 1.97 Å and 2 Mg at 2.33 to 2.50 Å, where O had 1 P at 1.52 Å and 2 Mg at 2.05 to 2.24 Å. At a charge of +1, with one unpaired electron and 65% of the atoms' spin on one S, it has 1 P at 2.05 Å and 2 Mg at 2.41 to 2.60 Å, where O had 1 P at 1.52 Å and 2 Mg at 2.05 to 2.24 Å. At a charge of −2, it has 1 P at 2.14 Å and 2 Mg at 2.32 to 2.39 Å, where O had 1 P at 1.52 Å and 2 Mg at 2.05 to 2.24 Å, and 2 O atoms have moved 0.9 to 1.1 Å off their sites. At a charge of +2, it has 1 O at 1.73 Å, where O had 1 P at 1.52 Å and 1 Mg at 2.05 Å (of which 1 Mg is now 2.48 Å away and 1 P is now 2.11 Å away), and lies 0.6 Å off the site, and one O atom has moved 0.8 Å towards the defect's site.", "At a charge of +2, HSE06 leaves a force of 0.7 eV/Å, net of any in the perfect cell, on an atom, so that state might gain up to some tenths of an eV by relaxing.", "The charge +1 is stable by only 0.01 eV, which is within this method's error, so it may not be stable at all. HSE06 often makes so wide a gap too narrow, by a few tenths of an eV or, in the widest, by over 2 eV, so levels may lie further from one edge or both than is given, and one just inside the true gap may be missed.", "Another form of this crystal is 4 meV per atom lower, so this one may be unstable to a distortion that this supercell can't hold."]}, "run_times": {"this_property": ["Our DFT code, r²SCAN single point (11 atoms, 80 k-points): 5 s on 4 vCPUs (AMD EPYC).", "Our DFT code, HSE06 single point with band energies (11 atoms, 48 k-points, bands at 2 k-points): 16 s on 16 vCPUs (AMD EPYC).", "Our DFT code, r²SCAN single point with band energies (11 atoms, 192 k-points, bands at 4 k-points): 6 s on 4 vCPUs (AMD EPYC).", "Our DFT code, r²SCAN DFPT Γ-point phonons, permittivity and Born charges with their ground state (11 atoms, 80 k-points, further k-points of its own for the field's response): 13 s on 16 vCPUs (AMD EPYC).", "pydefect, finite-size charge corrections, 21 runs: 2 to 4 s each on 4 vCPUs, summing to 57 s.", "Its runs, timed or not, include those on the perfect crystal, and the semilocal search for the defect's structures."]}}